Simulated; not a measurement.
{"material": "amorphous SiO₂/largely crystalline HfO₂ with an oxide layer of 50% Y and 50% Zr", "family": "dipole layers between amorphous silica and largely crystalline hafnia", "design": {"dopant": "Y", "codopant": "Zr", "share": 50}, "added_cations_1e14_per_cm2": {"Y": 3.63, "Zr": 3.63}, "method": "Learned potentials made this structure. NEP89 quenched the two films, and PET-MAD relaxed them, and then, with every mass set to 25 u, melted the middle of the stack at 5000 K, held it at 3200 K for 4.5 ps, cooled it to 1400 K in 9 ps and then to 100 K, and relaxed it. r²SCAN at 500 eV (PAW, Γ point, dipole correction) then relaxed it for up to 12 steps, towards 0.12 eV/Å. Atoms tagged 0 stayed where the potentials put them, and those tagged 2 moved as one body. The undoped stacks' and crystalline oxides' values were calculated beforehand in the DFT code, with the same PAW files. A threshold shift is the vacuum step of a blank, which is the same stack with a layer of HfO₂, less this stack's.", "check_against_measurements": "This method missed its check: for six elements, differences between mean shifts were 0.32 V off, where 0.25 was allowed and predicting no change gives 0.44. That supports a large change's direction, and not its size. The other quantities are unchecked. Measured with Y alone, in other stacks: −0.14 V for 0.1 nm of its oxide, and −0.22 V for 0.7 nm (Zheng et al., IEEE Transactions on Electron Devices, 2022). No measured shift was compared for Zr.", "limits": "There is no silicon channel, gate metal or fixed charge, and the layer was put at the interface by hand. The potentials have no explicit long-range electrostatics. PET-MAD's energies favour large dipoles more than r²SCAN's do, so it probably exaggerates differences between layers. The slab's free faces can set its gap. The melt's height is fixed by an assumed volume for each oxide, which the added thickness mostly repeats.", "note": "This is one small glass. Its step scatters from glass to glass by 0.6 to 1.2 V, depending on the layer, so only the mean of many is a prediction. A state's shares are as the DFT code divides it among the atoms, and another division would give other shares.", "zero_of_the_shifts": "The blank only adds HfO₂ to HfO₂, which should shift nothing, yet its vacuum step lies 0.26 ± 0.05 V from that of the stack with no layer, for an unknown cause. So the zero of these shifts is unsure by about that much, and those from the blank were mostly more negative than the measured ones.", "threshold_shift_of_all_cells_V": {"mean": -0.286, "standard_error": 0.068, "cells": 128, "mean_from_the_stack_with_no_layer": -0.021}, "r2SCAN": {"vacuum_step_hafnia_less_silica_eV": -0.654, "slab_gap_eV": 3.888, "highest_filled_state_shares": {"O": 0.94, "Si": 0.0, "Hf": 0.05, "Y": 0.0, "Zr": 0.0}, "lowest_empty_state_shares": {"O": 0.35, "Si": 0.01, "Hf": 0.15, "Y": 0.04, "Zr": 0.44}, "threshold_shift_V": 0.2, "largest_force_left_eV_per_angstrom": 0.103, "dopants": {"Y": {"effective_coordination_number": 5.51, "oxygen_bond_angstrom": 2.282, "share_of_its_oxygens_on_Si": 0.35, "share_of_its_oxygens_on_Hf": 0.5}, "Zr": {"effective_coordination_number": 5.07, "oxygen_bond_angstrom": 2.067, "share_of_its_oxygens_on_Si": 0.35, "share_of_its_oxygens_on_Hf": 0.35}}, "Si_O_Si_bridges": 41, "oxygens_on_one_Si": 14, "O_O_bonds": 0}, "structure_from_the_learned_potentials": {"cell_angstrom": [10.5, 10.5, 29.0], "elements": "O O Si Si Si O O O Si O O Si O O Si O Si O Si Si O O O O O Si O Si O O O O Si O Si Si O O Si O O O O Si O O O O O O Si O O Si O O O O O O Si O Si O Si Si O O O Si Si O O O O O O O Hf O O Hf O Hf O Hf Hf O Hf O Hf Hf O O Hf O O O Hf O O O O O O Hf O O Hf O O Hf O O Hf O Hf O Hf O Hf Hf Hf O Hf O Hf O O O Hf O O O O O O O O O Hf O O Hf O O O Y Zr Y O Zr O Zr O O O O O O Y O O Zr Y O", "tags": "1110001110011001101110100001111000000010001001111010111100111110101110002211112111212211122112112221222112211121111121111221221112121211221111121111111111111111111111", "positions_angstrom": [[4.837, 9.018, 11.859], [10.147, 3.086, 11.871], [1.321, 9.904, 12.701], [5.177, 0.056, 6.746], [10.236, 8.836, 7.132], [8.065, 0.122, 8.445], [1.093, 4.304, 10.279], [3.545, 0.125, 10.096], [7.297, 9.58, 14.622], [1.141, 4.42, 7.525], [4.697, 5.555, 5.565], [0.482, 5.78, 10.588], [6.815, 9.537, 10.451], [2.021, 5.082, 5.16], [1.091, 3.98, 5.959], [1.772, 4.079, 15.884], [0.844, 10.306, 17.235], [6.965, 6.523, 6.708], [10.051, 9.469, 10.323], [4.618, 4.004, 9.12], [1.095, 6.477, 9.251], [5.476, 10.496, 8.309], [7.92, 6.906, 9.016], [4.266, 1.364, 6.347], [8.49, 2.088, 6.716], [3.159, 6.142, 5.691], [2.283, 10.496, 5.375], [6.729, 0.176, 9.33], [0.564, 0.769, 13.252], [1.87, 1.937, 10.521], [9.293, 8.145, 10.914], [9.384, 10.019, 6.336], [2.674, 8.983, 5.889], [4.204, 9.258, 6.466], [2.622, 1.268, 6.359], [8.585, 3.684, 6.372], [8.774, 4.814, 7.553], [2.877, 6.382, 7.278], [2.876, 1.406, 9.334], [6.706, 0.15, 6.139], [2.934, 7.616, 5.007], [1.292, 8.655, 6.72], [1.922, 3.552, 12.819], [8.154, 0.487, 6.867], [1.854, 2.555, 5.78], [9.293, 0.271, 10.851], [3.319, 4.945, 9.265], [6.98, 2.57, 12.504], [5.378, 3.778, 10.572], [9.471, 7.399, 6.939], [5.966, 2.411, 11.267], [7.084, 4.106, 5.781], [7.163, 8.955, 13.109], [1.196, 3.131, 11.373], [6.645, 1.626, 10.032], [6.903, 7.102, 11.358], [10.009, 3.853, 5.526], [5.543, 4.683, 7.929], [2.875, 10.394, 12.72], [0.968, 9.473, 11.176], [8.319, 6.923, 10.557], [4.347, 4.842, 16.302], [4.039, 10.42, 11.621], [2.164, 1.002, 7.919], [6.417, 8.622, 11.731], [2.068, 5.464, 8.341], [8.167, 8.604, 15.597], [3.987, 2.509, 8.888], [5.801, 9.897, 15.241], [8.352, 6.4, 7.571], [6.032, 5.204, 6.455], [10.206, 9.215, 8.712], [9.256, 3.216, 22.348], [1.75, 10.077, 21.73], [9.816, 1.65, 20.399], [10.088, 3.226, 14.533], [9.538, 4.851, 20.335], [4.045, 6.444, 18.439], [3.193, 8.477, 22.178], [7.775, 5.357, 16.428], [6.429, 5.221, 19.463], [8.127, 7.256, 17.085], [9.835, 8.56, 23.993], [5.65, 3.536, 20.773], [1.781, 1.482, 23.654], [2.962, 1.44, 21.992], [0.486, 10.402, 20.126], [4.672, 5.565, 21.137], [5.642, 9.863, 17.37], [4.01, 3.259, 22.144], [8.568, 1.298, 22.144], [8.299, 1.389, 18.699], [0.689, 8.379, 19.555], [6.692, 4.633, 22.889], [5.855, 10.413, 21.063], [4.558, 1.034, 17.316], [9.647, 6.91, 22.107], [7.094, 7.623, 23.919], [5.818, 6.497, 22.968], [10.466, 5.988, 14.812], [9.761, 10.052, 21.853], [1.386, 3.432, 21.855], [1.862, 8.528, 23.808], [6.705, 2.123, 21.746], [2.072, 10.308, 18.401], [0.507, 6.803, 23.568], [1.604, 6.692, 21.869], [10.09, 0.131, 18.218], [5.532, 7.057, 19.823], [4.202, 3.601, 18.842], [1.773, 4.908, 23.877], [4.471, 6.944, 16.276], [1.798, 2.944, 18.216], [3.807, 8.756, 16.958], [3.352, 1.691, 18.698], [7.736, 0.26, 20.201], [8.601, 5.12, 22.109], [9.984, 6.322, 17.548], [0.445, 3.33, 19.762], [7.348, 0.336, 17.37], [10.105, 6.657, 19.513], [2.904, 5.053, 22.169], [0.393, 3.265, 23.549], [1.37, 5.231, 19.267], [8.263, 8.42, 22.514], [9.777, 1.3, 23.836], [2.502, 8.105, 18.398], [1.838, 1.537, 20.249], [6.802, 2.66, 19.127], [7.26, 10.213, 22.512], [2.736, 4.741, 17.777], [9.797, 5.091, 23.889], [8.406, 7.578, 19.06], [5.278, 8.268, 21.731], [2.183, 6.613, 16.964], [3.314, 8.136, 20.194], [3.823, 6.644, 23.23], [4.189, 10.401, 22.416], [6.625, 3.199, 15.578], [7.271, 6.836, 21.444], [1.287, 7.385, 15.184], [4.515, 1.415, 20.335], [9.586, 3.065, 18.196], [0.569, 10.15, 23.442], [1.107, 8.747, 13.786], [5.055, 4.176, 13.57], [0.832, 6.116, 12.117], [6.171, 4.043, 17.629], [10.02, 4.86, 13.144], [5.648, 1.729, 14.422], [3.044, 6.552, 14.594], [3.311, 4.475, 14.344], [3.399, 2.354, 14.691], [1.392, 2.135, 14.635], [5.843, 6.722, 14.881], [1.075, 0.931, 16.144], [6.146, 7.573, 17.476], [0.911, 8.79, 16.704], [7.827, 0.585, 14.315], [8.165, 5.282, 13.278], [8.932, 1.394, 12.589], [9.314, 5.618, 10.749], [5.618, 9.286, 19.36], [6.676, 4.986, 14.5], [9.97, 4.376, 16.471], [4.906, 1.299, 11.997]]}, "structure_after_r2SCAN": {"cell_angstrom": [10.5, 10.5, 29.0], "elements": "O O Si Si Si O O O Si O O Si O O Si O Si O Si Si O O O O O Si O Si O O O O Si O Si Si O O Si O O O O Si O O O O O O Si O O Si O O O O O O Si O Si O Si Si O O O Si Si O O O O O O O Hf O O Hf O Hf O Hf Hf O Hf O Hf Hf O O Hf O O O Hf O O O O O O Hf O O Hf O O Hf O O Hf O Hf O Hf O Hf Hf Hf O Hf O Hf O O O Hf O O O O O O O O O Hf O O Hf O O O Y Zr Y O Zr O Zr O O O O O O Y O O Zr Y O", "tags": "1110001110011001101110100001111000000010001001111010111100111110101110002211112111212211122112112221222112211121111121111221221112121211221111121111111111111111111111", "positions_angstrom": [[4.789, 8.988, 11.806], [9.964, 3.018, 11.662], [1.235, 9.904, 12.61], [5.177, 0.056, 6.746], [10.236, 8.836, 7.132], [8.065, 0.122, 8.445], [1.034, 4.289, 10.214], [3.516, 0.111, 10.064], [7.125, 9.538, 14.548], [1.141, 4.42, 7.525], [4.697, 5.555, 5.565], [0.47, 5.775, 10.564], [6.776, 9.461, 10.379], [2.021, 5.082, 5.16], [1.091, 3.98, 5.959], [1.443, 4.013, 15.656], [0.438, 10.189, 16.994], [6.965, 6.523, 6.708], [9.999, 9.463, 10.307], [4.606, 4.002, 9.111], [1.102, 6.486, 9.247], [5.476, 10.496, 8.309], [7.916, 6.914, 9.004], [4.266, 1.364, 6.347], [8.49, 2.088, 6.716], [3.159, 6.142, 5.691], [2.283, 10.496, 5.375], [6.728, 0.16, 9.329], [0.474, 0.772, 13.104], [1.788, 1.9, 10.452], [9.28, 8.116, 10.91], [9.384, 10.019, 6.336], [2.674, 8.983, 5.889], [4.204, 9.258, 6.466], [2.622, 1.268, 6.359], [8.585, 3.684, 6.372], [8.774, 4.814, 7.553], [2.877, 6.382, 7.278], [2.856, 1.403, 9.326], [6.706, 0.15, 6.139], [2.934, 7.616, 5.007], [1.292, 8.655, 6.72], [1.711, 3.468, 12.718], [8.154, 0.487, 6.867], [1.854, 2.555, 5.78], [9.202, 0.226, 10.858], [3.309, 4.943, 9.268], [6.868, 2.592, 12.542], [5.377, 3.766, 10.543], [9.471, 7.399, 6.939], [5.903, 2.4, 11.281], [7.084, 4.106, 5.781], [7.13, 8.938, 13.022], [1.029, 3.064, 11.259], [6.63, 1.576, 10.096], [6.851, 7.065, 11.308], [10.009, 3.853, 5.526], [5.543, 4.683, 7.929], [2.811, 10.323, 12.687], [0.951, 9.486, 11.072], [8.287, 6.915, 10.547], [4.003, 4.772, 16.097], [3.978, 10.38, 11.59], [2.164, 1.002, 7.919], [6.36, 8.583, 11.668], [2.068, 5.464, 8.341], [7.975, 8.554, 15.523], [3.966, 2.509, 8.888], [5.566, 9.757, 15.044], [8.352, 6.4, 7.571], [6.032, 5.204, 6.455], [10.206, 9.215, 8.712], [8.77, 3.084, 22.084], [1.264, 9.944, 21.465], [9.362, 1.536, 20.147], [9.786, 3.135, 14.299], [9.146, 4.713, 20.122], [3.693, 6.36, 18.164], [2.707, 8.345, 21.914], [7.448, 5.308, 16.233], [6.023, 5.123, 19.301], [7.842, 7.183, 16.977], [9.349, 8.428, 23.729], [5.176, 3.42, 20.536], [1.295, 1.35, 23.39], [2.476, 1.308, 21.727], [0.018, 10.274, 19.866], [4.192, 5.444, 20.888], [5.257, 9.741, 17.152], [3.524, 3.126, 21.88], [8.081, 1.165, 21.88], [7.872, 1.318, 18.468], [0.322, 8.284, 19.303], [6.205, 4.501, 22.625], [5.381, 10.323, 20.819], [4.158, 0.906, 17.065], [9.161, 6.778, 21.843], [6.607, 7.491, 23.655], [5.332, 6.365, 22.704], [10.13, 5.92, 14.647], [9.275, 9.92, 21.589], [0.9, 3.3, 21.591], [1.376, 8.396, 23.544], [6.194, 1.964, 21.507], [1.675, 10.195, 18.144], [0.021, 6.671, 23.304], [1.118, 6.56, 21.605], [9.67, 0.025, 17.957], [5.074, 6.956, 19.626], [3.802, 3.491, 18.597], [1.287, 4.775, 23.613], [4.18, 6.856, 16.023], [1.395, 2.853, 17.947], [3.444, 8.644, 16.679], [2.929, 1.581, 18.424], [7.276, 0.177, 19.954], [8.114, 4.988, 21.845], [9.628, 6.149, 17.448], [0.032, 3.203, 19.511], [6.925, 0.265, 17.147], [9.789, 6.537, 19.408], [2.418, 4.921, 21.905], [-0.093, 3.133, 23.285], [1.05, 5.095, 19.128], [7.777, 8.288, 22.25], [9.291, 1.168, 23.572], [2.12, 8.01, 18.129], [1.379, 1.42, 19.967], [6.37, 2.571, 18.906], [6.774, 10.081, 22.248], [2.357, 4.656, 17.557], [9.311, 4.959, 23.625], [8.116, 7.515, 18.936], [4.791, 8.136, 21.467], [1.771, 6.503, 16.752], [2.873, 7.968, 19.947], [3.337, 6.511, 22.965], [3.702, 10.269, 22.152], [6.336, 3.136, 15.452], [6.784, 6.725, 21.194], [0.98, 7.292, 14.959], [4.036, 1.289, 20.076], [9.17, 2.966, 17.952], [0.083, 10.018, 23.178], [0.902, 8.734, 13.641], [4.785, 4.096, 13.36], [0.78, 6.043, 12.113], [5.806, 4.023, 17.439], [9.785, 4.79, 12.96], [5.383, 1.604, 14.389], [2.765, 6.486, 14.403], [3.061, 4.429, 14.135], [3.174, 2.311, 14.608], [1.186, 2.126, 14.555], [5.562, 6.586, 14.643], [0.713, 0.832, 15.935], [5.839, 7.503, 17.238], [0.514, 8.672, 16.467], [7.626, 0.557, 14.301], [7.942, 5.228, 13.098], [8.798, 1.366, 12.602], [9.288, 5.607, 10.726], [5.162, 9.173, 19.126], [6.43, 4.871, 14.276], [9.543, 4.29, 16.25], [4.823, 1.273, 11.976]]}, "run_times": ["melt and quench of 2 cells with the learned potential PET-MAD, 64 runs (166 atoms): 2,063 to 6,118 s each on 4 vCPUs (AMD EPYC, Intel Xeon).", "r²SCAN relaxation, 128 runs (166 atoms): 125 to 1,102 s each on 16 vCPUs (AMD EPYC, Intel Xeon).", "HSE06 single point, 4 runs (166 atoms): 423 to 1,475 s each on 16 vCPUs (AMD EPYC, Intel Xeon)."]}